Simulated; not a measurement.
{"formula": "Ca2PdAuAs2", "space_group": "P-6m2", "property": "surface energy and work function", "of": {"face": "(1 0 -1 0)", "terminations": ["half a plane of Ca, with PdAs at 1.24 Å beneath it as cut", "half a plane of Ca, with AuAs at 1.24 Å beneath it as cut"]}, "method": {"name": "r²SCAN on a slab", "program": "dft", "known_error": "In our r²SCAN tests, work functions were 0.2 eV too low on average and up to 0.7 (37 faces of 16 crystals), and five elements' mean surface energies within 21% of measurement; compounds' are untested."}, "notes": ["The surface stress is rough: in our test on one face of a metal, it went from 0.8 to 1.9 N/m with the mesh and the thickness.", "The cut leaves half of one plane on each side, and a face that ends in a whole plane can have very different values.", "The slab's two sides differ, so its energy and stress are their means, and any pair of numbers is in the order of the terminations.", "The slab is bare and stoichiometric. A learned potential (PET-OMat) chose its cut and starting positions, from which r²SCAN relaxed it, with its middle held. A reconstruction may have been missed, and no other thickness was tried.", "The values leave out spin–orbit coupling."], "values": {"mean_surface_energy_J_per_m2": 1.14, "work_function_eV": [2.74, 2.66], "mean_tensile_surface_stress_averaged_over_directions_N_per_m": -0.6, "outer_atoms_move_out_from_slab_middle_A": [{"Ca": -0.39}, {"Ca": -0.53}]}, "structure": {"cell": {"a": 4.302, "c": 8.229}, "sites": [["Ca", "2g", 0, 0, 0.2401], ["Pd", "1c", "1/3", "2/3", 0], ["Au", "1f", "2/3", "1/3", 0.5], ["As", "1d", "1/3", "2/3", 0.5], ["As", "1e", "2/3", "1/3", 0]], "relaxed_in": "r²SCAN", "starting_structure": "a calculated one from the Open Quantum Materials Database", "slab": {"atoms": 48, "thickness_A": 14.9, "surface_cell": {"a": 8.23, "b": 8.6, "gamma": 90.0}}}, "ground_state": {"method": "r²SCAN", "program": "dft", "energy_above_hull_meV_per_atom": 0, "magnetic_order": "none"}, "notes_on_the_results": {"notes": ["Relaxing forms new Pd–As bonds of 2.55 Å in place of severed ones, and doubles the face's cell.", "The cut breaks 16.9 Ca–As (3.17 to 3.28 Å), 8.5 Ca–Au (3.28 Å), 8.5 Ca–Pd (3.17 Å), 2.8 Au–As (2.48 Å) and 2.8 Pd–As (2.48 Å) bonds per nm², for the two new faces together.", "Another cut of this face gives 1.08 J/m², as the mean of its two sides.", "Another cut of this face gives 1.09 J/m², as the mean of its two sides."]}, "run_times": {"this_property": ["The learned potential PET-OMat, first guess at the structure, which DFT may not use (6 atoms): 11 s on 4 vCPUs (AMD EPYC).", "The learned potential PET-OMat, screening and relaxations of candidate slabs, 3 runs (at most 112 atoms): from 49 s (1 face) to 6.7 min (13 faces) on 16 vCPUs (AMD EPYC), summing to 9.4 min.", "r²SCAN relaxation in a fixed cell, 7 runs (cell with vacuum): from 20 s (12 atoms, 81 k-points, 4 steps) to 4.2 min (48 atoms, 25 k-points, 8 steps) on 16 vCPUs (Intel Xeon), summing to 16 min.", "r²SCAN single point, 9 runs: from 26 s (12 atoms, 832 k-points) to 2.7 min (48 atoms, 49 k-points, cell with vacuum) on 16 vCPUs (Intel Xeon), summing to 13 min.", "r²SCAN single point, 4 runs: from 32 s (6 atoms, 1,352 k-points) to 2.6 min (6 atoms, 1,560 k-points) on 4 vCPUs (Intel Xeon), summing to 5.7 min.", "Together these used 11 vCPU-hours.", "These runs were for 7 cuts of its faces together."]}}